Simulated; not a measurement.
{"formula": "ScCo2CP", "space_group": "Cmcm", "property": "surface energy and work function", "of": {"face": "(0 0 1)", "terminations": ["ScP, with Co at 1.26 Å beneath it as cut", "Co, with C at 0.34 Å beneath it as cut"]}, "method": {"name": "r²SCAN on a slab", "program": "dft", "known_error": "In our r²SCAN tests on four faces of Fe and Ni, work functions were 0.25 to 1.0 eV too low, and Fe's mean surface energy matched measurement; other magnets' are untested."}, "notes": ["The slab was started in the crystal's magnetic order, and no other was tried at the face.", "The surface stress is rough: in our test on one face of a metal, it went from 0.8 to 1.9 N/m with the mesh and the thickness.", "The cut breaks 22.2 Sc–Co (2.93 to 2.99 Å), 16.7 Co–P (2.21 to 2.26 Å), 11.1 Sc–C (2.39 Å), 5.6 Co–Co (2.53 Å) and 5.6 Sc–Sc (3.29 Å) bonds per nm², for the two new faces together.", "The slab's two sides differ, so its energy and stress are their means, and any pair of numbers is in the order of the terminations.", "The slab is bare and stoichiometric. A learned potential (PET-OMat) chose its cut and starting positions, from which r²SCAN relaxed it, with its middle held. A reconstruction may have been missed, and no other thickness was tried.", "The remaining notes are on the crystal's structure and ground state.", "r²SCAN puts the magnetic metals Cr, Fe and Co too low in energy beside many of their compounds, so one that has been made can seem unstable, most of all where that element is among its competing phases."], "caution": "Some of these results are doubtful; see the notes after them.", "values": {"mean_surface_energy_J_per_m2": 2.3, "work_function_eV": [3.49, 4.95], "mean_tensile_surface_stress_averaged_over_directions_N_per_m": 2.6, "outer_atoms_move_out_from_slab_middle_A": [{"Sc": -0.17, "P": 0.05}, {"Co": -0.12}]}, "structure": {"cell": {"a": 3.461, "b": 10.409, "c": 6.409}, "sites": [["Sc", "4c", 0, 0.4643, 0.25], ["Co", "8f", 0, 0.1651, 0.053], ["C", "4a", 0, 0, 0], ["P", "4c", 0, 0.7339, 0.25]], "relaxed_in": "r²SCAN", "starting_structure": "a calculated one, made by putting other elements into a structure from the Materials Project or the Crystallography Open Database and relaxing it with the learned potential PET-OMat", "slab": {"atoms": 20, "thickness_A": 12.8, "surface_cell": {"a": 3.46, "b": 5.48, "gamma": 71.6}}}, "ground_state": {"method": "r²SCAN", "program": "dft", "energy_above_hull_meV_per_atom": 50, "magnetic_order": "ferromagnetic", "kind_of_order_is_decided_in_this_method": false}, "notes_on_the_results": {"notes": ["Those differ slightly, which adds to the error of any difference between the runs, and can by itself fail a check.", "Another cut of this face gives 2.24 J/m².", "The remaining notes are on the crystal's structure and ground state.", "The magnetic order is undecided, since the lowest states are too close to rank with confidence. DFT often gives a metal weak moments that the real one lacks, so this one's may not be real."]}, "run_times": {"this_property": ["The learned potential PET-OMat, first guess at the structure, which DFT may not use (10 atoms): 11 s on 4 vCPUs (AMD EPYC).", "The learned potential PET-OMat, screening and relaxations of candidate slabs, 3 runs (at most 96 atoms): from 34 s (1 face) to 2.3 min (13 faces) on 16 vCPUs (Intel Xeon), summing to 3.9 min.", "r²SCAN relaxation in a fixed cell, 3 runs (spin-polarised, cell with vacuum, 5 steps): from 2.9 min (60 atoms, 24 k-points) to 5.4 min (50 atoms, 28 k-points) on 16 vCPUs (Intel Xeon), summing to 13 min.", "r²SCAN single point, 8 runs (spin-polarised): from 55 s (10 atoms, 1,740 k-points) to 8.9 min (50 atoms, 60 k-points, cell with vacuum) on 16 vCPUs, summing to 30 min.", "r²SCAN relaxation in a fixed cell (20 atoms, 121 k-points, spin-polarised, cell with vacuum, 5 steps): 14 min on 16 vCPUs (Intel Xeon).", "Together these used 16 vCPU-hours.", "These runs were for 4 cuts of its faces together."]}}